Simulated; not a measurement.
{"formula": "AlOF", "space_group": "Pmmn", "property": "refractive index and optical absorption", "method": {"name": "r²SCAN+rVV10 by independent particles, moved to HSE06's gap, without excitons, local fields, phonons or spin–orbit coupling", "program": "dft", "known_error": "In our tests on 54 crystals with direct gaps over 1.2 eV, it missed the refractive index measured below the gap by 3% on average, while Abbe numbers were about a quarter too high, and absorption near the edge was often only half the measured."}, "notes": ["Local fields would lower the index and the absorption most for light polarised perpendicular to its layers. In our tests on four layered semiconductors, that index less the one within the layers was 0.2 to 0.6 too high, so a large birefringence may be half the real one, and a small one many times too small or of the wrong sign.", "The onsets share the error of HSE06's gap. In our tests on 19 crystals other than halides to which it gave over 6 eV, HSE06 missed the measured gap, mostly an edge of absorption, by 0.65 eV on average, and was usually too narrow.", "The remaining notes are on the crystal's structure and ground state.", "The gap in r²SCAN+rVV10 is typically 20 to 30% too narrow, by our tests."], "caution": "The crystal's structure or ground state is in some doubt; see the notes after the results.", "structure": {"origin_choice": 2, "cell": {"a": 2.84, "b": 3.638, "c": 5.653}, "sites": [["Al", "2a", 0.25, 0.25, 0.1479], ["O", "2b", 0.25, 0.75, 0.0878], ["F", "2b", 0.25, 0.75, 0.6483]], "relaxed_in": "r²SCAN+rVV10", "starting_structure": "a calculated one from the Alexandria database"}, "values": {"refractive_index_at_long_wavelengths": 1.53, "electronic_permittivity": 2.35, "refractive_index_at_589_nm": 1.54, "refractive_index_at_589_nm_by_polarisation": {"along a": 1.55, "along b": 1.54, "along c": 1.52}, "birefringence_at_long_wavelengths": 0.029, "birefringence_at_589_nm": 0.03, "abbe_number": 110, "onset_of_direct_absorption_at_1_per_μm_eV": 7.82, "onset_above_band_gap_eV": 0.1, "onset_of_direct_absorption_at_10_per_μm_eV": 9.39, "direct_absorption_at_589_nm_per_μm": 0, "efficiency_of_an_ideal_solar_cell_0.5_μm_thick_by_direct_absorption_percent": 0.0}, "ground_state": {"method": "r²SCAN+rVV10", "program": "dft", "energy_above_hull_meV_per_atom": 73, "magnetic_order": "none"}, "notes_on_the_results": {"notes": ["Every transition is moved up by 1.12 eV, which makes the least direct gap 7.73 eV, as in HSE06. That is also its band gap, to within 0.02 eV.", "The transition across r²SCAN+rVV10's least direct gap, at Γ, is allowed: its Kane energy 2|p|²/m is 1.98 eV, as a mean over polarisations (5.9 along a, 0.00 along b and 0.00 along c).", "Some polarisation reaches 1 per μm at 7.74 eV, and at 9.11 eV all of them do, a spread of 1.37 eV. By axis, it is first reached at 7.74 eV along a, 8.87 eV along b and 9.11 eV along c.", "Up to 15 eV, the mean ε₂, smoothed by 0.1 eV, has a peak of 3.1 at 14.1 eV.", "The remaining notes are on the crystal's structure and ground state.", "Another structure of this formula, one from the Materials Project in space group Pnma, lies 30 meV per atom below the crystal."]}, "run_times": {"this_property": ["HSE06 single point with band energies (6 atoms, 108 k-points, bands at 1 k-point): 8 s on 16 vCPUs (AMD EPYC).", "r²SCAN+rVV10 single point with independent-particle optics (6 atoms, 288 k-points, 144-point k-mesh for the optics, 33 bands, k·p interpolation between the k-points): 24 s on 4 vCPUs (Intel Xeon).", "r²SCAN+rVV10 single point with independent-particle optics (6 atoms, 288 k-points, 1 k-point for the optics, 12 empty bands): 7 s on 4 vCPUs (Intel Xeon).", "Together these used 4.2 vCPU-minutes."]}}